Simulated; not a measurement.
{"formula": "Pd8Sb2As", "space_group": "C2/m", "property": "orbital make-up of the electronic states", "method": {"name": "r²SCAN, with Löwdin's projections of the states", "program": "our DFT code", "known_error": "In our tests on 61 crystals, our DFT code and VASP agreed within 0.05 eV on a centre and 1 point on a share nine times in ten, but another choice of orbitals often changes a share by 10 to 60% of itself, and typically moves a centre by 0.1 eV, or by 0.3 for an early metal's d and 0.7 for a metal's p."}, "notes": ["Our DFT code projects the states on free atoms' orbitals, made orthogonal by Löwdin's method, and our own script averages over energy, so counts and shares are approximate.", "A shell's centre is the mean energy of the middle 80% of its filled states, over all its element's atoms, and its marks are the means around their 10% and 90% points. Its count includes its share of the bonds, so a formally empty shell has one too.", "Energies are from the Fermi level, and states are counted down to −12 eV, or −17 for Sb 5s, Sb 5p, As 4s and As 4p. A shell may have gaps between its marks, so its centre is a mean and needn't be a level. Weight in a distant band can pull a mark far out, and the centre too.", "Densities of states are of both spins, and are converged to about 5%, except beside narrow peaks and in dips. Those at the Fermi level are averaged over about 0.1 eV, so beside a steep edge they take in its tail.", "The rest of the states lies in shells that aren't named, such as most elements' outer s, or in no orbital, as between the atoms. Most metals' empty p shells aren't projected on, so their neighbours' counts and shares take in part of that weight.", "These states are calculated without spin–orbit coupling, which would split Sb 5p."], "values": {"filled_shells": {"Pd 4d": {"electrons_per_atom": 9.3, "centre_eV": -3.08, "lower_mark_eV": -5.2, "upper_mark_eV": -1.4}, "Sb 5s": {"electrons_per_atom": 1.5, "centre_eV": -10.49, "lower_mark_eV": -11.4, "upper_mark_eV": -3.5}, "Sb 5p": {"electrons_per_atom": 3.2, "centre_eV": -4.58, "lower_mark_eV": -6.4, "upper_mark_eV": -0.9}, "As 4s": {"electrons_per_atom": 1.6, "centre_eV": -12.31, "lower_mark_eV": -12.9, "upper_mark_eV": -5.2}, "As 4p": {"electrons_per_atom": 3.5, "centre_eV": -4.94, "lower_mark_eV": -6.6, "upper_mark_eV": -1.0}}, "states_at_the_fermi_level_per_eV_per_atom": 0.3, "mean_states_per_eV_per_atom_in_ranges_from_the_fermi_level": {"−1.5 to 0 eV": 0.63, "−0.3 to 0 eV": 0.33, "0 to 0.3 eV": 0.32, "0 to 1.5 eV": 0.37}, "shares_at_the_fermi_level_percent": {"Pd 4d": 51, "Sb 5p": 23, "As 4p": 9, "Sb 5s": 3, "As 4s": 2, "the rest": 12}, "states_at_the_fermi_level_per_eV_per_atom_of_its_element": {"Pd 4d": 0.21, "Sb 5s": 0.054, "Sb 5p": 0.38, "As 4s": 0.073, "As 4p": 0.31}}, "structure": {"cell": {"a": 14.514, "b": 4.32, "c": 6.224, "beta": 111.7}, "sites": [["Pd", "4i", 0.0928, 0, 0.4264], ["Pd", "4i", 0.1608, 0, 0.9383], ["Pd", "4i", 0.3075, 0, 0.7303], ["Pd", "4i", 0.4777, 0, 0.2025], ["Sb", "4i", 0.323, 0, 0.3231], ["As", "2a", 0, 0, 0]], "relaxed_in": "r²SCAN", "starting_structure": "a calculated one from the Alexandria database"}, "ground_state": {"method": "r²SCAN", "program": "our DFT code", "energy_above_hull_meV_per_atom": 26, "magnetic_order": "none"}, "notes_on_the_results": {"notes": ["Within 1.5 eV of the Fermi level the density of states, per eV and atom and averaged over about 0.1 eV, is highest (1.46) at the lower end of that range. Within 1.5 eV of the Fermi level it is lowest (0.30) at the Fermi level."]}, "run_times": {"this_property": ["Our DFT code, r²SCAN single point with density of states (11 atoms, 486 k-points, 3,072-point k-mesh for the density of states): 78 s on 16 vCPUs (AMD EPYC)."]}}